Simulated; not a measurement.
{"formula": "Cs2Te2", "space_group": "Pbam", "property": "Seebeck coefficient against doping and temperature", "of": {"carriers": "electrons"}, "method": {"name": "Boltzmann equation at a constant relaxation time, on HSE06's bands with spin–orbit coupling, as our own script fitted them to its levels and r²SCAN's", "program": "Our DFT code and BoltzTraP2 26.3.1", "known_error": "In our only tests with gaps over 1 eV in r²SCAN, on three oxides and TiCoSb, whose gaps reach 2.2 eV, it fell short of all 14 measured coefficients, typically by a third. Our checks add no k-points between the lines that a note describes, so a value can occasionally be off by several times what they show, above all where many bands cross near an edge, as in a supercell."}, "notes": ["Each mass is that of one parabolic band with as many electrons and the same conductivity or Seebeck coefficient.", "The values without an axis are for grains of all orientations side by side.", "While one sign of carrier conducts, the coefficient depends on how the relaxation time changes with energy, and not on its length. The second set of values has scattering in proportion to the density of states, which in doped crystals missed measurements by more, nearly always falling short, and sometimes had the wrong sign.", "The highest power factor is sought among the dopings of 10¹⁷ to 10²¹ per cm³ that give the coefficient the carriers' own sign, and leave the Fermi level within 0.5 eV of the gap.", "Doping only moves the Fermi level in the static crystal's bands, which is crude at 10²¹ per cm³. Phonon drag and polarons are left out, and whether the crystal can be so doped or so heated isn't calculated.", "The remaining notes are on the crystal's structure and ground state.", "The gap in r²SCAN+rVV10 is typically 20 to 30% too narrow, by our tests."], "caution": "The crystal's structure or ground state is in some doubt; see the notes after the results.", "values": {"net_doping_per_cm3": [1e+18, 1e+19, 1e+20, 1e+21], "seebeck_coefficient_microvolt_per_K": {"300 K": [-588, -390, -202, -58], "600 K": [-678, -479, -284, -112], "900 K": [-727, -529, -332, -147]}, "seebeck_coefficient_with_scattering_by_density_of_states_microvolt_per_K": {"300 K": [-527, -330, -145, -42], "600 K": [-623, -426, -232, -70], "900 K": [-676, -478, -282, -100]}, "seebeck_coefficient_by_axis_microvolt_per_K": {"a": {"300 K": [-565, -368, -178, -48], "600 K": [-653, -455, -260, -94], "900 K": [-704, -506, -309, -126]}, "b": {"300 K": [-624, -426, -233, -67], "600 K": [-708, -510, -313, -137], "900 K": [-757, -558, -361, -173]}, "c": {"300 K": [-586, -389, -201, -53], "600 K": [-667, -469, -273, -84], "900 K": [-702, -504, -306, -109]}}, "conductivity_over_relaxation_time_1e18_per_ohm_m_s": {"300 K": [0.023, 0.23, 2.2, 15], "600 K": [0.018, 0.18, 1.7, 14], "900 K": [0.014, 0.14, 1.4, 12]}, "conductivity_over_relaxation_time_by_axis_1e18_per_ohm_m_s": {"a": {"300 K": [0.032, 0.32, 2.8, 14], "600 K": [0.02, 0.2, 1.9, 13], "900 K": [0.015, 0.15, 1.4, 11]}, "b": {"300 K": [0.021, 0.21, 2.1, 19], "600 K": [0.02, 0.2, 2.0, 19], "900 K": [0.019, 0.19, 1.9, 18]}, "c": {"300 K": [0.016, 0.16, 1.5, 11], "600 K": [0.012, 0.12, 1.2, 8.7], "900 K": [0.009, 0.09, 0.88, 6.7]}}, "undoped_seebeck_coefficient_microvolt_per_K": {"900 K": null}, "undoped_seebeck_coefficient_with_scattering_by_density_of_states_microvolt_per_K": {"900 K": 246}, "undoped_seebeck_coefficient_by_axis_microvolt_per_K": {"a": {"900 K": -429}, "b": {"900 K": -817}, "c": {"900 K": 642}}, "undoped_conductivity_over_relaxation_time_1e18_per_ohm_m_s": {"900 K": 0.00016}, "undoped_conductivity_over_relaxation_time_by_axis_1e18_per_ohm_m_s": {"a": {"900 K": 0.00012}, "b": {"900 K": 0.00013}, "c": {"900 K": 0.00023}}, "undoped_carriers_of_each_sign_per_cm3": {"900 K": 5800000000000000.0}, "fermi_level_above_the_conduction_band_bottom_eV": {"300 K": [-0.11, -0.05, 0.01, 0.14], "600 K": [-0.29, -0.17, -0.05, 0.12], "900 K": [-0.49, -0.31, -0.13, 0.09]}, "conductivity_mass_in_electron_masses": {"300 K": [1.2, 1.2, 1.3, 1.9], "600 K": [1.6, 1.6, 1.7, 2.1], "900 K": [2.0, 2.0, 2.0, 2.4]}, "seebeck_mass_in_electron_masses": {"300 K": [2.1, 2.1, 2.1, 1.9], "600 K": [2.1, 2.1, 2.1, 2.1], "900 K": [2.0, 2.0, 2.0, 2.0]}, "highest_power_factor_over_relaxation_time_1e10_W_per_m_K2_s": {"300 K": 9.3, "600 K": 19, "900 K": 26}, "doping_at_that_power_factor_per_cm3": {"300 K": 2e+20, "600 K": 4e+20, "900 K": 7e+20}, "seebeck_coefficient_at_that_power_factor_microvolt_per_K": {"300 K": -156, "600 K": -166, "900 K": -173}, "gap_of_these_bands_eV": 1.74}, "structure": {"cell": {"a": 6.075, "b": 11.538, "c": 4.993}, "sites": [["Cs", "4g", 0.1645, 0.1379, 0], ["Te", "4h", 0.1374, 0.4024, 0.5]], "relaxed_in": "r²SCAN+rVV10", "starting_structure": "a calculated one from the Materials Project"}, "ground_state": {"method": "r²SCAN+rVV10", "program": "our DFT code", "energy_above_hull_meV_per_atom": 0, "magnetic_order": "none"}, "notes_on_the_results": {"notes": ["The bands are r²SCAN's, corrected by a fit to HSE06's own levels at 38 k-points. Near the edges the fit misses a point that is left out of it by about 1 meV, on average.", "The bands have a gap of 1.74 eV, against a gap of 1.27 eV in r²SCAN with spin–orbit coupling.", "Within 0.3 eV of their bottom, the conduction bands have minima at a point near k = (0.22, 0, 0) (2 valleys) and at a point near k = (0.5, 0.5, 0.36) (2 valleys, 0.30 eV higher). Here k is in the reciprocal axes of the conventional cell. Valleys with a barrier of under 15 meV between them count as one. Where two bands cross, the interpolation can make the crossing look like a valley.", "The sums count the calculated bands' states within 1.2 eV of the band edges, with BoltzTraP2's limit on the Fermi function's argument (fd._FD_XMAX) set to 60. For the second set, our script finds the mean squared velocity at each energy in bins of 0.005 meV, on up to eight randomly shifted k-meshes.", "BoltzTraP2 interpolated the bands from 470 k-points that symmetry leaves distinct, and misses further points near the edges by about 1 meV. The crystal's lattice planes lie up to 11.5 Å apart, so each k-point near a band edge was put on a line of 12 across the zone, at right angles to those planes. As a check, the sums were repeated with lines of half as many, and with a Fourier series that is smoother from one line to the next, each time with other random shifts. That changes the given tables of Seebeck coefficients and conductivities by 5% or less, with a coefficient's size taken as at least 86 μV/K and at most 500. Any that it changes by over 5%, or doesn't give, is null, as is an axis's coefficient wherever its conductivity is. So is any mass or power factor that rests on one, or itself changes by over 10%, or whose best doping isn't settled.", "The undoped values hang on the gap, and the coefficient above all on the assumption that electrons and holes have the same relaxation time. At 900 K they hold only for a perfect crystal, since a real one's defects can outnumber so few carriers. At 300 and 600 K so few carriers cross the gap that they aren't given.", "The remaining notes are on the crystal's structure and ground state.", "Only estimates put some other structures of this formula higher, so one may still be lower. They rest on stored DFT results in our DFT code's r²SCAN and VASP's r²SCAN, shifted by a fit to the scale of our DFT code's r²SCAN+rVV10. Only the shift depends on structures that a learned potential relaxed."]}, "run_times": {"this_property": ["Our DFT code, r²SCAN single point, 2 runs (8 atoms): 5 s (24 k-points) and 7 s (120 k-points) on 4 vCPUs (AMD EPYC 9R45).", "Our DFT code, r²SCAN single point with band energies, 3 runs (8 atoms, 24 k-points): from 5 s (bands at 17 k-points) to 22 s (bands at 71 k-points) on 4 vCPUs, summing to 48 s.", "Our DFT code, r²SCAN+SOC single point with band energies, 6 runs (8 atoms, 24 k-points): from 8 s (bands at 8 k-points) to 28 s (bands at 30 k-points) on 16 vCPUs, summing to 98 s.", "Our DFT code, r²SCAN+SOC single point with band energies (8 atoms, 24 k-points, bands at 4 k-points): 26 s on 4 vCPUs (Intel Xeon).", "Gaussian-process model of a hybrid's correction to the bands, 3 runs: 1 to 2 s each on 4 vCPUs (AMD EPYC), summing to 5 s.", "Our DFT code, HSE06+SOC single point with band energies, 2 runs (8 atoms, 18 k-points, light settings): 98 s (bands at 18 k-points) and 1.8 min (bands at 12 k-points) on 16 vCPUs.", "Our DFT code, r²SCAN+SOC single point with band energies, 3 runs (8 atoms, 24 k-points, bands at 103 k-points): 56 to 71 s each on 16 vCPUs (Intel Xeon), summing to 3.2 min.", "BoltzTraP2, band interpolation and Boltzmann transport, 3 runs (8 atoms, 6 bands): from 9 s (470 irreducible k-points) to 14 s (326 irreducible k-points) on 4 vCPUs (AMD EPYC), summing to 37 s.", "BoltzTraP2, band interpolation and search for valleys (8 atoms, 6 bands, 167 irreducible k-points): 5 s on 4 vCPUs (AMD EPYC).", "Together these used 2.4 vCPU-hours."]}}